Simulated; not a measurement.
{"material": "amorphous Si₄₀Ge₁₆Te₄₄", "family": "selector and phase-change alloys", "design": {"base": "Te", "second": "Ge", "second_percent": 16, "third": "Si", "third_percent": 40, "fourth": null, "fourth_percent": 0}, "nominal_atomic_percent": {"Ge": 16.0, "Si": 40.0, "Te": 44.0}, "method": "One cell of this glass, which learned potentials quenched from the melt and DFT then relaxed. One cell's values scatter about the glass's. The melts were cooled under a load, which was chosen to bring six trial glasses near their measured densities. So fast a quench leaves more disorder than a real glass has, and the composition may really crystallise or unmix. VASP then calculated the cells in r²SCAN+rVV10 at one k-point, without spin. A cell counts as relaxed if no force is over 0.15 eV/Å. A learned potential proposes how the ions follow a strain or a field, and directions in which it slides are pinned. That can leave one cell's modulus a fifth too high. The moduli are Voigt's averages, an upper bound. Neighbours are counted within 0.4 Å of the sum of their covalent radii but not across four-membered rings, and their means are over the atoms. The mean bond length averages each kind of bond's median. The formation energy is from the elements' crystals and molecules, whose runs had their own cutoff and k-meshes, with no correction. The electrons' responses are plain r²SCAN's. The spectrum is of independent electrons on a finer mesh, with the empty bands raised by HSE06's shift. Tauc's line is fitted where α is 100,000 to 400,000 per cm. The index is at 1550 nm, from that spectrum alone. The index leaves out the defects' absorption, below the Tauc gap or under 0.25 eV in r²SCAN. A nearly gapless cell's index can be a fifth from the others'.", "check_against_measurements": {"summary": "Against measurements on chalcogenide films and glasses, this method's mean error, and its root-mean-square error in a change, were: density 3% low and 4% (32 cases, and 1 with no value); Young's modulus 14% low and 20% (32 cases); index 7% high and 11% (18 cases); dielectric constant κ 4% high and 24% (8 cases, and 2 with no value); Tauc gap 22% low and 29% (27 cases). Over amorphous materials of all sorts, they were 1% high and 2% for 50 bond lengths, and 1% high and 13% for 53 coordination numbers. Between like materials the Tauc gap did no better than predicting no change. There were too few cases to judge dielectric constant κ. No formation energy or thermal conductivity was compared.", "properties": {"density": {"bar": "met", "least_change_taken_as_resolved": "10%"}, "Young's modulus": {"bar": "missed, with an error in a change of 20%, against a bar of 13% and 44% for predicting no change", "least_change_taken_as_resolved": "22%"}, "refractive index": {"bar": "missed, with an error in a change of 11%, against a bar of 3.5% and 22% for predicting no change", "least_change_taken_as_resolved": "13%"}, "mean bond length": {"bar": "missed, with an error in a change of 2.7% among films, against a bar of 2% and 22% for predicting no change", "least_change_taken_as_resolved": "4%"}, "mean coordination number": {"bar": "missed, with an error in a change of 13% (15% among films), against a bar of 10% and 69% for predicting no change", "least_change_taken_as_resolved": "17%"}}, "failed": {"Tauc gap, between like materials": "an error in a change of 29%, against a bar of 9% and 24% for predicting no change"}}, "atoms_in_the_cell": {"Ge": 16, "Si": 40, "Te": 44}, "density_g_per_cm3": 4.483, "youngs_modulus_gpa": 38.54, "mean_coordination": 3.12, "mean_bond_length_angstrom": 2.505, "formation_energy_ev_per_atom": 0.082, "static_dielectric_constant": 14.657, "refractive_index": 3.701, "tauc_gap_ev": 0.775, "bulk_modulus_gpa": 25.907, "shear_modulus_gpa": 15.391, "electronic_dielectric_constant": 11.404, "hse06_gap_between_levels_at_gamma_ev": 0.973, "failures": [], "structure_from_the_learned_potential": {"cubic_cell_side_angstrom": 14.333, "positions_angstrom": {"Ge": [[11.339, 9.405, 5.899], [12.036, 13.159, 4.421], [6.397, 7.458, 10.394], [4.729, 10.06, 7.562], [1.125, 3.824, 10.866], [4.687, 0.432, 7.418], [4.881, 3.643, 10.499], [1.939, 3.678, 4.284], [9.212, 13.789, 14.267], [9.143, 1.747, 5.805], [10.399, 12.038, 12.966], [5.617, 12.411, 12.185], [12.887, 13.986, 6.584], [4.268, 10.387, 12.427], [11.881, 10.781, 3.999], [8.886, 12.605, 2.045]], "Si": [[0.666, 9.289, 5.637], [3.463, 3.511, 12.462], [5.211, 3.215, 14.075], [4.817, 6.884, 14.019], [10.302, 10.639, 2.199], [10.727, 5.615, 4.184], [8.549, 2.642, 12.806], [9.769, 6.494, 2.156], [9.221, 8.464, 5.473], [6.509, 1.537, 13.067], [2.59, 10.259, 10.643], [13.16, 7.964, 6.274], [8.03, 4.972, 12.659], [11.588, 5.669, 8.68], [11.615, 4.937, 11.003], [3.999, 4.203, 8.328], [11.799, 2.632, 11.603], [9.05, 6.184, 5.667], [12.882, 5.886, 5.085], [6.789, 5.09, 10.675], [6.482, 5.204, 0.105], [8.728, 2.888, 2.136], [8.832, 10.385, 12.154], [9.757, 1.829, 0.255], [8.359, 8.003, 9.113], [1.803, 13.106, 5.302], [10.053, 6.196, 12.355], [8.424, 9.622, 7.366], [5.762, 1.442, 10.774], [5.714, 8.446, 12.482], [0.987, 12.565, 3.089], [1.276, 11.314, 6.815], [9.342, 6.118, 8.019], [7.9, 5.102, 2.02], [4.741, 7.977, 8.803], [4.575, 2.813, 1.966], [2.913, 11.314, 8.543], [6.807, 13.642, 13.939], [3.009, 10.135, 0.146], [4.173, 14.185, 11.26]], "Te": [[8.602, 8.783, 2.95], [13.391, 14.071, 2.408], [6.782, 11.404, 6.738], [0.749, 0.955, 6.073], [4.227, 8.468, 1.61], [11.775, 10.474, 0.199], [2.408, 7.908, 9.701], [1.569, 4.631, 8.331], [0.358, 10.839, 11.72], [10.21, 8.504, 10.911], [6.686, 1.634, 2.992], [6.905, 5.537, 4.356], [12.183, 2.36, 14.123], [2.626, 5.742, 13.41], [9.748, 1.225, 11.073], [14.329, 10.116, 3.224], [9.437, 13.608, 4.485], [10.551, 10.874, 7.887], [13.739, 1.847, 10.257], [2.391, 7.558, 5.284], [12.548, 4.095, 6.899], [6.3, 12.335, 1.788], [0.945, 8.955, 13.706], [3.955, 5.018, 2.967], [10.854, 0.82, 7.66], [8.296, 4.021, 8.907], [13.841, 5.735, 11.883], [4.349, 9.47, 5.072], [11.847, 12.848, 11.094], [2.66, 1.004, 12.906], [13.651, 12.057, 8.201], [11.368, 6.497, 0.212], [5.222, 6.128, 7.192], [7.67, 9.093, 13.945], [4.489, 2.734, 6.335], [6.933, 0.362, 8.795], [14.278, 5.313, 3.117], [2.706, 12.459, 1.201], [13.249, 7.59, 8.748], [10.693, 3.024, 3.827], [2.383, 1.674, 2.407], [4.32, 13.352, 5.21], [7.389, 11.479, 10.433], [2.761, 13.864, 9.117]]}}, "structure_relaxed_by_dft": {"cubic_cell_side_angstrom": 14.304, "positions_angstrom": {"Ge": [[11.291, 9.409, 5.902], [12.023, 13.237, 4.341], [6.406, 7.457, 10.371], [4.661, 10.206, 7.642], [1.149, 3.817, 10.698], [4.069, 0.749, 7.502], [4.864, 3.648, 10.423], [2.199, 3.631, 4.419], [9.226, 13.745, 14.186], [9.024, 1.821, 5.821], [10.439, 12.032, 12.861], [5.489, 12.398, 12.183], [12.868, 14.081, 6.478], [4.187, 10.304, 12.343], [11.849, 10.832, 4.036], [8.882, 12.624, 2.037]], "Si": [[0.673, 9.244, 5.635], [3.641, 3.534, 12.514], [5.326, 3.141, 14.101], [4.868, 6.834, 14.017], [10.27, 10.634, 2.238], [10.748, 5.625, 4.171], [8.527, 2.622, 12.737], [9.81, 6.491, 2.134], [9.165, 8.461, 5.461], [6.51, 1.481, 12.944], [2.464, 9.986, 10.612], [13.12, 7.952, 6.256], [8.036, 4.946, 12.599], [11.573, 5.671, 8.647], [11.592, 4.949, 10.948], [4.116, 4.265, 8.167], [11.758, 2.656, 11.542], [9.051, 6.184, 5.646], [12.897, 5.882, 5.058], [6.781, 5.081, 10.628], [6.537, 5.167, 0.113], [8.759, 2.861, 2.126], [8.786, 10.455, 12.056], [9.746, 1.817, 0.219], [8.369, 7.96, 9.083], [1.869, 13.013, 5.278], [10.04, 6.203, 12.307], [8.312, 9.584, 7.347], [5.663, 1.404, 10.678], [5.715, 8.413, 12.472], [1.024, 12.454, 3.078], [1.266, 11.257, 6.795], [9.349, 6.077, 7.984], [7.959, 5.083, 2.0], [4.742, 8.066, 8.812], [4.655, 2.748, 2.001], [2.754, 11.282, 8.672], [6.801, 13.573, 13.871], [3.016, 10.028, 0.15], [4.04, 14.18, 11.271]], "Te": [[8.56, 8.762, 2.958], [13.435, 13.96, 2.265], [6.748, 11.44, 6.718], [0.866, 0.932, 6.067], [4.372, 8.461, 1.622], [11.694, 10.384, 0.216], [2.486, 7.595, 9.81], [1.632, 4.414, 8.074], [0.273, 10.478, 11.822], [10.201, 8.55, 10.87], [6.762, 1.63, 3.128], [6.914, 5.538, 4.307], [12.161, 2.429, 14.08], [2.656, 5.703, 13.378], [9.731, 1.25, 11.022], [14.256, 10.032, 3.229], [9.406, 13.648, 4.489], [10.459, 10.794, 7.937], [13.644, 1.914, 10.101], [2.403, 7.502, 5.351], [12.54, 4.098, 6.875], [6.302, 12.39, 1.822], [0.926, 8.743, 13.913], [4.007, 4.997, 2.834], [10.804, 0.798, 7.611], [8.248, 3.992, 8.834], [13.813, 5.757, 11.779], [4.204, 9.582, 5.144], [12.029, 12.796, 11.095], [2.616, 1.16, 12.96], [13.516, 12.068, 8.018], [11.403, 6.45, 0.174], [5.308, 6.304, 7.15], [7.635, 9.219, 13.905], [4.895, 2.923, 6.174], [6.622, 0.324, 8.612], [0.03, 5.192, 3.172], [2.699, 12.38, 1.135], [13.246, 7.583, 8.722], [10.691, 3.036, 3.853], [2.481, 1.606, 2.524], [4.331, 13.502, 5.254], [7.32, 11.68, 10.383], [2.122, 13.493, 9.78]]}}, "run_times": ["melt and quench on a learned NEP in LAMMPS, and an anneal on PET-MAD-S 1.6, 6 runs (100 atoms): 1,042 to 1,364 s each on 4 vCPUs (AMD EPYC).", "r²SCAN+rVV10 relaxation in VASP, 6 runs (100 atoms): 414 to 1,513 s each on 16 vCPUs (AMD EPYC, Intel Xeon).", "r²SCAN response to a field in VASP, 3 runs (100 atoms): 2,183 to 2,359 s each on 16 vCPUs (AMD EPYC).", "r²SCAN+rVV10 force constants in VASP, 3 runs (100 atoms): 632 to 733 s each on 16 vCPUs (AMD EPYC).", "r²SCAN+rVV10 elastic constants in VASP, 6 runs (100 atoms): 555 to 941 s each on 16 vCPUs (AMD EPYC, Intel Xeon).", "HSE06 levels in VASP, 4 runs (100 atoms): 137 to 229 s each on 16 vCPUs (AMD EPYC, Intel Xeon).", "r²SCAN optical spectrum in VASP, 4 runs (100 atoms): 556 to 759 s each on 16 vCPUs (AMD EPYC).", "r²SCAN response to a field in VASP, with no result: 85 s on 16 vCPUs (AMD EPYC)."]}